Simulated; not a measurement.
{"formula": "CuCrSnS4", "space_group": "Imma", "property": "magnetocrystalline anisotropy and orbital moments", "method": {"name": "r²SCAN with spin–orbit coupling, in the projected form, by second variation, without the spins' canting", "program": "dft", "known_error": "On insulators with first-row d³ or high-spin d⁵ ions in our tests, it missed the measured anisotropy by up to 0.35 meV per magnetic atom. On eight of those in the DFT code, second variation missed by up to 0.13 meV, which was half of that crystal's measured value, and gave the wrong sign for one with a tiny anisotropy. r²SCAN has no unique form for spins that can tilt. On 60 random magnets with small cells, in the DFT code but with older PAW data and coarser k-meshes, the spin–orbit part in its multicollinear form, which we trust less, differed from the projected form's by a median of 21%, and had the other sign for 6."}, "notes": ["The anisotropy is for 0 K, and includes the dipolar energy. We haven't tested the orbital moments against measurements.", "An element's sites are numbered as they come in the structure.", "The remaining notes are on the crystal's structure and ground state.", "r²SCAN can choose the wrong magnetic order, or give one to a crystal that really has none."], "caution": "Some of these results are doubtful; see the notes after them.", "structure": {"cell": {"a": 7.147, "b": 7.283, "c": 10.155}, "sites": [["Cu", "4e", 0, 0.25, 0.6331], ["Cr", "4c", 0.25, 0.25, 0.25], ["Sn", "4a", 0, 0, 0], ["S", "8h", 0, 0.0213, 0.25], ["S", "8i", 0.2487, 0.25, 0.4891]], "relaxed_in": "r²SCAN", "starting_structure": "a calculated one from the Materials Project"}, "values": {"anisotropy_constant_MJ_per_m3": 0.043, "anisotropy_energy_meV_per_magnetic_atom": 0.036, "easy_axis": "a", "hard_axis": "b", "direction_is_clear_of_the_known_error": false, "orbital_moments_μB": {"spins along a": {"Cr": -0.018}, "spins along c": {"Cr": -0.018}}}, "ground_state": {"method": "r²SCAN", "program": "dft", "energy_above_hull_meV_per_atom": 0, "magnetic_order": "antiferromagnetic"}, "notes_on_the_results": {"notes": ["In the calculated order, spins are parallel out to 3.57 Å, and opposed in all of the Cr–Cr pairs at 6.25 Å and in none at 7.15 Å. The real crystal's pattern can be another.", "Spin–orbit coupling is added to the collinear state by second variation. In r²SCAN the spin moments within atomic spheres are Cr ±2.75, S1 ±0.05, S2 ±0.03 μB. Without spin–orbit coupling, and on a rough k-mesh, the gap is about 0.7 eV.", "The easiest direction comes out as a. Spins along c cost 0.0358 meV per magnetic atom more, and along b, the hardest, 0.0500. The barrier between the first two is K = 0.043 MJ/m³, to within about 0.001 from the k-points and their smearing. K is less than semilocal functionals usually miss by in an insulator, so which direction is easier isn't settled.", "In meV per magnetic atom, the energy along c less that along a is made of −0.006 from spin–orbit coupling in second variation and +0.042 from the dipolar fields between the atoms (without a sample's shape). Half the change in each element's spin–orbit energy is Cu +0.001, Cr −0.012, Sn +0.012, S −0.007. That splits what two elements cause together equally between them, and would add up to the first part if second order were exact.", "Orbital moments are means over a site's atoms, projected on orthogonalised (Löwdin) atomic orbitals, in second variation, and positive where parallel to the atom's spin.", "The elements' parts nearly cancel, so second variation may be far off a self-consistent result.", "The dipolar part is summed over the spin density of the run without spin–orbit coupling. It leaves out each atom's field on itself, taking an atom to be all the points that lie nearest to it.", "In its projected form, r²SCAN sees the spin density only along the direction that is being tested, so a tilt of the spins away from that direction has no exchange field. Symmetry lets the spins cant when they lie along some of these directions. The projected form leaves out the energy of that canting, which can exceed the whole anisotropy, and reverse its sign. Second variation in the multicollinear form, which includes canting but can also give an ion a false anisotropy, above all one of spin ½, would make the whole energy along c less that along a +0.0367 meV per magnetic atom, in place of +0.0358.", "The finest k-mesh has 288 points, with a smearing of 0.05 eV. The directions are compared by their free energies at that smearing. The PAW data and the cutoff, of 528 eV, are the defaults of the DFT code.", "The remaining notes are on the crystal's structure and ground state.", "Without a U, the gap in r²SCAN of a compound with moments on an open d shell can be several times too narrow."]}, "run_times": {"this_property": ["r²SCAN single point (28 atoms, 36 k-points, spin-polarised): 20 s on 8 vCPUs (Intel Xeon).", "NumPy and SciPy, dipolar sum over the spin density: 15 s on 8 vCPUs (Intel Xeon).", "r²SCAN single point with force-theorem magnetic anisotropy, continued from the converged state, 2 runs (28 atoms, 36 k-points, 288-point k-mesh for the non-self-consistent bands, spin-polarised): 4.6 min each on 8 vCPUs (Intel Xeon).", "Together these used 78 vCPU-minutes."]}}